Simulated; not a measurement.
{"formula": "TaNiSe3", "space_group": "P2_1/m", "property": "Bader charges", "method": {"name": "r²SCAN+rVV10, with Bader's analysis of the density", "program": "our DFT code", "known_error": "In our tests on over 100 crystals, our DFT code's and VASP's mean charges of an element differed by 0.01 e in the median, and by about 0.3 e at most, in perchlorates, where our DFT code's match a calculation with all the electrons."}, "notes": ["Sites are numbered by element in the order of the structure's list, and are given only where an element's atoms differ by 0.05 e or more.", "A Bader charge is not an oxidation state: in a salt it's usually smaller, and in an alloy it also counts how the atoms share the space.", "Our own script averages the atoms' charges, and gives any maximum of the density on a bond between two like atoms of a non-metal or metalloid to those atoms.", "Electrons between the atoms, as in an electride, count as an atom's unless the density has a maximum there.", "The values leave out spin–orbit coupling."], "structure": {"cell": {"a": 6.042, "b": 3.467, "c": 10.364, "beta": 98.45}, "sites": [["Ni", "2e", 0.1775, 0.25, 0.2588], ["Ta", "2e", 0.5077, 0.25, 0.8093], ["Se", "2e", 0.2637, 0.25, 0.0431], ["Se", "2e", 0.6817, 0.25, 0.6093], ["Se", "2e", 0.7941, 0.25, 0.2701]], "relaxed_in": "r²SCAN+rVV10", "starting_structure": "a calculated one from the Alexandria database"}, "values": {"mean_charges_e": {"Ni": 0.24, "Ta": 1.77, "Se": -0.67}, "charges_of_unlike_sites_e": {"Se1": -0.78, "Se2": -0.44, "Se3": -0.78}, "mean_basin_volumes_Å3": {"Ni": 13.0, "Ta": 13.4, "Se": 27.0}}, "ground_state": {"method": "r²SCAN+rVV10", "program": "our DFT code", "energy_above_hull_meV_per_atom": 106, "magnetic_order": "none"}, "run_times": {"this_property": ["Our DFT code, r²SCAN+rVV10 single point with Bader charges (10 atoms, 392 k-points): 25 s on 16 vCPUs (Intel Xeon)."]}}